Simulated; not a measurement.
{"formula": "EuTiO3Cl", "space_group": "C2/m", "property": "phonon spectrum", "method": {"name": "harmonic phonons by finite displacements in r²SCAN", "program": "The DFT code for the forces and phonopy 4.13 for the interpolation, with our own scripts for the force constants and sums", "known_error": "In our tests of r²SCAN on magnetic insulators, mostly with a U, the highest optical frequency at Γ, without any longitudinal shift, was typically 1% from the measured one and at worst 35% (17 crystals), and the entropy, which lacks the spins' part, up to 22% too low (4)."}, "notes": ["The force constants are from frozen waves at 6 distinct wavevectors, on a superlattice that is at least 7 Å across.", "The LO–TO splitting is from Born charges and ε∞ found by perturbation theory with PBEsol+U, on the crystal as relaxed in PBEsol+U, with a U of 8.8 eV on Eu, so the longitudinal modes and the highest frequency are less sure than the rest.", "The optical frequencies at Γ are without the shift of the longitudinal modes.", "The sums over the modes are given whether or not the crystal survives to each temperature, and leave out anharmonicity, thermal expansion and the spins' part.", "An instability between the calculated wavevectors could be missed, as could a weak one to a uniform strain.", "The Debye temperature is that of a Debye spectrum with the same mean frequency, and can lie far from the usual one, which rests on the sound waves.", "The dispersion's lines are in the reciprocal axes of the conventional cell, and run from Γ up to the wave that doubles the primitive cell. A point with * is interpolated, which is least sure for the lowest branches, and can make a real mode imaginary. At ζ = 0 the longitudinal modes have their shift for that direction. On a superlattice under 10 Å across, a low mode with * can be off by half or more, as one was in our test of HfVGe. Here the interpolation may well make the lowest modes too soft.", "Wavevectors q are in the reciprocal axes of the conventional cell.", "The remaining notes are on the crystal's structure and ground state.", "r²SCAN puts Eu's filled 4f levels too high, which narrows the gap of a compound of divalent Eu or closes it, and its volume can be 5% too small. It also binds trivalent Eu too weakly, by about 0.6 eV for each Eu atom beyond its usual error, in our test against measurement.", "Beside the open 4f shell of trivalent Ce, Eu or Yb, the gap in r²SCAN usually opens at the 4f levels, and was 4 to 8 times too narrow in our tests on five oxides.", "r²SCAN can choose the wrong magnetic order, or give one to a crystal that really has none."], "caution": "Some of these results are doubtful; see the notes after them.", "values": {"has_imaginary_modes": false, "highest_frequency_cm-1": 782, "optical_frequencies_at_gamma_cm-1": [80, 84, 95, 101, 134, 136, 144, 148, 163, 171, 188, 189, 189, 192, 219, 235, 290, 293, 311, 319, 326, 389, 394, 428, 464, 472, 504, 538, 556, 569, 603, 700, 732], "highest_longitudinal_frequency_at_gamma_cm-1": 782, "frequencies_at_zone_boundary_cm-1": {"q = (0, 0, 1/2)": [31, 38, 65, 67, 71, 94, 103, 110, 136, 148, 149, 159, 189, 189, 190, 207, 215, 221, 235, 289, 296, 311, 321, 326, 389, 394, 428, 464, 472, 504, 540, 569, 602, 607, 732, 748], "q = (1, 0, 0)": [64, 76, 82, 83, 90, 100, 114, 118, 122, 128, 151, 155, 164, 188, 190, 212, 219, 249, 269, 282, 295, 307, 315, 331, 372, 430, 443, 446, 446, 492, 504, 570, 603, 664, 707, 777], "q = (1, 0, 1/2)": [67, 79, 84, 86, 90, 96, 105, 111, 125, 146, 149, 150, 157, 190, 197, 211, 216, 249, 266, 278, 296, 307, 317, 331, 372, 430, 442, 442, 451, 493, 504, 570, 596, 671, 710, 776], "q = (1/2, 1/2, 1/2)": [77, 87, 95, 103, 129, 136, 136, 144, 153, 174, 183, 191, 196, 198, 208, 224, 230, 265, 286, 313, 326, 330, 331, 368, 399, 410, 447, 452, 495, 510, 532, 560, 602, 657, 738, 745], "q = (1/2, 1/2, 0)": [80, 91, 96, 97, 128, 137, 141, 142, 153, 178, 182, 189, 196, 200, 202, 224, 230, 265, 287, 313, 326, 330, 331, 368, 399, 410, 447, 452, 496, 511, 533, 558, 605, 655, 738, 745]}, "dispersion_cm-1": {"(ζ, 0, 0)": {"ζ = 0": [0, 0, 0, 80, 84, 95, 101, 136, 141, 144, 148, 165, 172, 188, 189, 192, 208, 219, 235, 290, 299, 311, 326, 365, 389, 427, 428, 464, 472, 504, 556, 569, 603, 624, 732, 776], "ζ = 1/2*": [40, 52, 79, 79, 86, 91, 110, 121, 129, 140, 150, 161, 169, 189, 189, 198, 212, 232, 240, 293, 302, 311, 319, 364, 372, 417, 429, 454, 482, 504, 505, 570, 609, 657, 708, 782], "ζ = 1": [64, 76, 82, 83, 90, 100, 114, 118, 122, 128, 151, 155, 164, 188, 190, 212, 219, 249, 269, 282, 295, 307, 315, 331, 372, 430, 443, 446, 446, 492, 504, 570, 603, 664, 707, 777]}, "(0, ζ, 0)": {"ζ = 0": [0, 0, 0, 80, 84, 95, 126, 134, 137, 144, 148, 163, 171, 188, 189, 189, 192, 219, 282, 290, 293, 311, 319, 389, 394, 428, 464, 472, 493, 538, 556, 569, 603, 630, 700, 732], "ζ = 1/2*": [72, 89, 90, 108, 127, 138, 141, 151, 153, 176, 176, 183, 192, 201, 212, 223, 231, 262, 287, 318, 324, 326, 335, 377, 378, 430, 436, 450, 496, 516, 534, 563, 601, 654, 738, 743], "ζ = 1": [64, 76, 82, 83, 90, 100, 114, 118, 122, 128, 151, 155, 164, 188, 190, 212, 219, 249, 269, 282, 295, 307, 315, 331, 372, 430, 443, 446, 446, 492, 504, 570, 603, 664, 707, 777]}, "(0, 0, ζ)": {"ζ = 0": [0, 0, 0, 80, 84, 95, 101, 136, 138, 144, 148, 164, 187, 188, 189, 192, 219, 229, 235, 290, 296, 311, 322, 326, 389, 394, 428, 464, 472, 504, 540, 569, 603, 611, 732, 760], "ζ = 1/4*": [21, 24, 39, 76, 78, 94, 102, 128, 136, 144, 148, 163, 188, 189, 190, 198, 217, 226, 235, 289, 296, 311, 321, 326, 389, 394, 428, 464, 472, 504, 540, 569, 602, 609, 732, 754], "ζ = 1/2": [31, 38, 65, 67, 71, 94, 103, 110, 136, 148, 149, 159, 189, 189, 190, 207, 215, 221, 235, 289, 296, 311, 321, 326, 389, 394, 428, 464, 472, 504, 540, 569, 602, 607, 732, 748]}}, "density_of_states": {"bin_width_cm-1": 40, "percent_of_modes": [1, 4, 10, 12, 12, 8, 4, 7, 6, 5, 5, 5, 4, 5, 3, 1, 3, 2, 3, 1]}, "mean_frequency_cm-1": 309, "mean_frequency_by_element_cm-1": {"Eu": 126, "Ti": 297, "O": 422, "Cl": 163}, "debye_temperature_of_the_mean_frequency_K": 593, "widest_gap_cm-1": 0, "zero_point_energy_meV_per_atom": 57.5, "vibrational_free_energy_meV_per_atom": {"50 K": 57, "100 K": 55, "200 K": 44, "298 K": 24, "600 K": -75, "1000 K": -262}, "vibrational_entropy_J_per_K_mol_atoms": {"50 K": 1.8, "100 K": 6.4, "200 K": 15.6, "298 K": 23.0, "600 K": 38.5, "1000 K": 50.8}, "isochoric_heat_capacity_J_per_K_mol_atoms": {"50 K": 3.9, "100 K": 9.8, "200 K": 16.8, "298 K": 20.2, "600 K": 23.5, "1000 K": 24.4}, "isochoric_specific_heat_at_298_K_J_per_g_K": 0.427, "mean_on_site_force_constant_N_per_m": {"Eu": 198, "Ti": 322, "O": 197, "Cl": 60}, "rms_displacement_along_one_axis_at_298_K_Å": null, "rms_displacement_along_one_axis_at_0_K_Å": null, "rms_displacement_by_axis_at_298_K_Å": null}, "structure": {"cell": {"a": 9.778, "b": 3.904, "c": 10.104, "beta": 106.62}, "sites": [["Eu", "4i", 0.2209, 0, 0.2043], ["Ti", "4i", 0.3803, 0, 0.5658], ["O", "4i", 0.168, 0, 0.4389], ["O", "4i", 0.3521, 0, 0.7411], ["O", "4i", 0.4233, 0, 0.3794], ["Cl", "4i", 0.112, 0, 0.9017]], "relaxed_in": "r²SCAN", "starting_structure": "a calculated one from the Materials Project"}, "ground_state": {"method": "r²SCAN", "program": "dft", "energy_above_hull_meV_per_atom": 0, "magnetic_order": "ferromagnetic", "kind_of_order_is_decided_in_this_method": false}, "notes_on_the_results": {"notes": ["No mode is imaginary at the wavevectors that were calculated. Between them the interpolation dips to 15i cm⁻¹ in a few modes, which is probably its own error.", "The zone's boundary is listed only where a wave doubles the cell. The softest mode there has 55% of its kinetic energy on Eu, 21% on Ti and 18% on O, and moves the atoms mostly along b.", "The spectrum has no gap wider than 6 cm⁻¹.", "The displacements are unsettled and may be far off, and the sums at 50 to 200 K are less sure than the rest, since they rest on the longest waves, which the interpolation makes too soft.", "The forces are those of its calculated ferromagnetic order at 0 K.", "The remaining notes are on the crystal's structure and ground state.", "Its Eu has a moment of about 6 μB, which marks it as trivalent, or nearly so. The real trivalent ion has no moment in its ground state, since its orbital moment, which is left out here, cancels its spin. r²SCAN also puts its one empty majority-spin 4f level at or just above the Fermi level, which closes any real gap or makes it far too narrow.", "The magnetic order is undecided, since the lowest states are too close to rank with confidence.", "The gap depends on the order: in r²SCAN and on the same k-points, another state, with opposed spins and no net moment, has a gap that is 0.06 eV wider."]}, "run_times": {"this_property": ["r²SCAN single point, 97 runs (spin-polarised): from 36 s (12 atoms, 336 k-points) to 2.3 min (24 atoms, 168 k-points) on 16 vCPUs (AMD EPYC), summing to 2.5 h.", "PBEsol+U single point, 5 runs (12 atoms, spin-polarised): from 9 s (30 k-points, light settings) to 29 s (200 k-points) on 4 vCPUs (AMD EPYC), summing to 75 s.", "PBEsol+U search for the lowest filling of the orbitals, 2 runs (12 atoms, 16 k-points, spin-polarised, light settings): 18 to 66 s each on 4 vCPUs (AMD EPYC).", "PBEsol+U relaxation (12 atoms, 48 k-points, spin-polarised, 6 steps): 20 s on 4 vCPUs (AMD EPYC).", "PBEsol+U single point with band energies, 2 runs (12 atoms, 200 k-points, spin-polarised): 10 s (bands at 33 k-points) and 22 s (bands at 147 k-points) on 16 vCPUs (AMD EPYC).", "PBEsol+U single point with band energies (12 atoms, 200 k-points, bands at 10 k-points, spin-polarised): 20 s on 4 vCPUs (AMD EPYC).", "PBEsol+U DFPT permittivity and Born charges with their ground state (12 atoms, 98 k-points, 128-point k-mesh for the field's response in a reduced basis, 320-point k-mesh for the sum of the electric susceptibility, spin-polarised): 3.5 min on 16 vCPUs (AMD EPYC).", "phonopy, phonon spectrum and thermal properties from given force constants (12 atoms): 16 s on 4 vCPUs (Intel Xeon).", "phonopy, phonon density of states from given force constants (12 atoms): 7 s on 4 vCPUs (Intel Xeon).", "phonopy, phonon dispersion from given force constants (12 atoms): 2 s on 4 vCPUs (Intel Xeon).", "Together these used 41 vCPU-hours."]}}